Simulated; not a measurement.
{"formula": "Ba2Sr2In3", "space_group": "R-3m", "property": "Bader charges", "method": {"name": "r²SCAN, with Bader's analysis of the density", "program": "our DFT code", "known_error": "In our tests on over 100 crystals, our DFT code's and VASP's mean charges of an element differed by 0.01 e in the median, and by about 0.3 e at most, in perchlorates, where our DFT code's match a calculation with all the electrons."}, "notes": ["Sites are numbered by element in the order of the structure's list, and are given only where an element's atoms differ by 0.05 e or more.", "A Bader charge is not an oxidation state: in a salt it's usually smaller, and in an alloy it also counts how the atoms share the space.", "Our own script averages the atoms' charges, and gives any maximum of the density on a bond between two like atoms of a non-metal or metalloid to those atoms.", "Electrons between the atoms, as in an electride, count as an atom's unless the density has a maximum there."], "caution": "The crystal's structure or ground state is in some doubt; see the notes after the results.", "structure": {"cell": {"a": 5.802, "c": 29.411}, "sites": [["Ba", "6c", 0, 0, 0.1244], ["Sr", "6c", 0, 0, 0.373], ["In", "3a", 0, 0, 0], ["In", "6c", 0, 0, 0.2549]], "relaxed_in": "r²SCAN", "starting_structure": "a calculated one from the Alexandria database"}, "values": {"mean_charges_e": {"Ba": 1.05, "Sr": 1.25, "In": -1.53}, "charges_of_unlike_sites_e": {"In1": -1.07, "In2": -1.77}, "mean_basin_volumes_Å3": {"Ba": 37.4, "Sr": 24.1, "In": 54.3}}, "ground_state": {"method": "r²SCAN", "program": "our DFT code", "energy_above_hull_meV_per_atom": 49, "magnetic_order": "ferrimagnetic"}, "notes_on_the_results": {"notes": ["The remaining notes are on the crystal's structure and ground state.", "Only some starts reach its moments, and DFT often gives such a metal moments that the real one lacks, so this one's may not be real."]}, "run_times": {"this_property": ["Our DFT code, r²SCAN single point with Bader charges, 2 runs (7 atoms, 392 k-points, spin-polarised): 25 to 31 s each on 16 vCPUs (AMD EPYC)."]}}